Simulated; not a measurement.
{"formula": "FeGaF5", "space_group": "Immm", "property": "refractive index and optical absorption", "method": {"name": "r²SCAN+U by independent particles, moved to HSE06's gap, without excitons, local fields, phonons or spin–orbit coupling", "program": "dft", "known_error": "We have no test on magnets, and in our tests on 54 other crystals with direct gaps over 1.2 eV, it missed the refractive index measured below the gap by 3% on average."}, "notes": ["In a magnet one shift for all transitions is crude, and those within an ion's own shell, which colour many such crystals, are missing.", "The onsets share the error of HSE06's gap. In our tests on 44 magnetic insulators of 3d metals, HSE06 missed the measured gap, mostly an edge of absorption, by 0.7 eV on average, and was usually too wide.", "The remaining notes are on the crystal's structure and ground state.", "In our tests on five chlorides and bromides, the gap in r²SCAN with a U was up to 1.5 eV too narrow. We have tested no fluoride, whose gap may be several eV too narrow.", "r²SCAN+U can choose the wrong magnetic order, or give one to a crystal that really has none."], "values": {"refractive_index_at_long_wavelengths": 1.48, "electronic_permittivity": 2.18, "refractive_index_at_589_nm": 1.49, "refractive_index_at_589_nm_by_polarisation": {"along a": 1.48, "along b": 1.49, "along c": 1.49}, "birefringence_at_long_wavelengths": 0.009, "birefringence_at_589_nm": 0.01, "abbe_number": 71, "onset_of_direct_absorption_at_1_per_μm_eV": 6.43, "onset_above_band_gap_eV": 2.65, "onset_of_direct_absorption_at_10_per_μm_eV": 7.8, "direct_absorption_at_589_nm_per_μm": 0, "efficiency_of_an_ideal_solar_cell_0.5_μm_thick_by_direct_absorption_percent": 0.0}, "structure": {"cell": {"a": 3.707, "b": 6.289, "c": 7.632}, "sites": [["Fe", "2a", 0, 0, 0], ["Ga", "2c", 0.5, 0.5, 0], ["F", "2d", 0.5, 0, 0.5], ["F", "4h", 0, 0.3004, 0.5], ["F", "4i", 0, 0, 0.2535]], "relaxed_in": "r²SCAN+U (U = 2.5 eV on Fe)", "starting_structure": "a calculated one from the Alexandria database"}, "ground_state": {"method": "r²SCAN+U", "program": "dft", "energy_above_hull_meV_per_atom": 27, "magnetic_order": "antiferromagnetic"}, "notes_on_the_results": {"notes": ["Every transition is moved up by 0.68 eV, which makes the least direct gap 3.78 eV, as in HSE06. That is also its band gap.", "The transition across r²SCAN+U's least direct gap is forbidden or nearly so: its Kane energy 2|p|²/m is under 0.01 eV. No transition at that point up to 3.0 eV higher has a mean Kane energy of 1 eV.", "Direct absorption that is under 1 per μm, but can still matter in a thick piece, begins at the least direct gap of 3.78 eV.", "Some polarisation reaches 1 per μm at 6.32 eV, and at 6.66 eV all of them do, a spread of 0.33 eV. By axis, it is first reached at 6.59 eV along a, 6.65 eV along b and 6.32 eV along c. In between, the strongest absorption falls back to 2.0 per μm, at 6.60 eV.", "Up to 11 eV, the mean ε₂, smoothed, has peaks of 0.25 at 6.8 eV, 1.4 at 8.3 eV and 1.4 at 10.0 eV."]}, "run_times": {"this_property": ["HSE06 single point with band energies (14 atoms, 45 k-points, bands at 5 k-points, spin-polarised): 33 s on 16 vCPUs (AMD EPYC).", "r²SCAN+U single point with independent-particle optics, 2 runs (14 atoms, 250 k-points, spin-polarised): 30 s (1 k-point for the optics, 32 empty bands) and 10 min (50 empty bands) on 16 vCPUs (AMD EPYC).", "Together these used 3.0 vCPU-hours."]}}